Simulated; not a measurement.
{"subject": "Segregation of Ru in place of Ti to the coherent interface of C54 TiSi2(001) with O-terminated α-quartz SiO2(0001)", "series": ["Guests in place of Ti at the coherent interface of C54 TiSi2(001) with O-terminated α-quartz SiO2(0001), in which the guest changes", "Ru in place of Ti at the interfaces of TiSi2 (C54), in which the other material or the faces that meet changes"], "method": "Plane-wave PAW r²SCAN, at a cutoff of 540 eV, with no spin–orbit coupling, zero-point energy or entropy. The periodic cell has 108 sites and one guest for every 0.59 nm² of the interface, 8.2 Å from its images. Its size is fixed, and its second interface, whose atoms are held, is 12.8 Å away across the TiSi2. The learned potential PET-MAD proposed forms at the interface from 38 starts. r²SCAN relaxed 7 of those forms, mostly the likeliest to be lowest. The perfect crystal, in a cell of 96 sites, was searched likewise. Throughout, the perfect crystal included, the guest replaces one Ti atom. It may prefer another sort of site, which isn't compared here. A guest beside a vacancy wasn't tried, and a large one may lie lower there. Nor was it tried on the sites of the SiO2 or inside that, where it may lie lower. Relaxations ran to 0.015 eV/Å, looser than the program's default, on 6 k-points with a Gaussian smearing of 0.25 eV. Each energy is a single point on 41 k-points, at a smearing of 0.15 eV, with a search for lower electronic states, extrapolated to no smearing. In those the program solves a few k-points and interpolates to the rest, which isn't its default, and the search's trials take a coarser mesh. The other cells' meshes are about as dense. The other methods are such single points on r²SCAN's lowest structures, scaled to their own volume of TiSi2: PBEsol (510 eV, lengths × 0.996) and RPBE (510 eV, lengths × 1.0114). Neighbours are an element's atoms up to 1.25 times as far as its nearest. A segregation energy is a form's energy less that of the guest's lowest form in the perfect crystal, so a negative one means that the interface binds it. Whether the guest would dissolve or precipitate isn't tested.", "known_errors": "In our tests on 6 cases at interfaces, twice the area moved the lowest segregation energy by 0.04 eV on average (8% of the mean size, and at most 0.11 eV), and the change in the work of separation by 0.07 eV on average (8% of the mean size, and at most 0.18 eV). Harder searches on other potentials found a form over 0.05 eV lower, in the bulk or at the interface, in none of 20 random cases, and on the faces in 4 of 20. None of those tests had a compound wire or SiO2. ", "lab_check": "Too few measurements could be compared to pass or fail our segregation energies at interfaces. Against the only one, a loosely measured enthalpy at Al's interface with Al₂O₃, r²SCAN bound the guest too weakly, by 57% of the measured size.", "clean_interface": {"method": "r²SCAN", "surface_cells_of_wire_and_partner": [1, 1], "angle_between_their_shortest_lattice_vectors_deg": 0.1, "wire_strain_percent": 0, "partner_principal_strains_percent": [-2.9, -3.4], "wire_thickness_A": 12.8, "partner_thickness_A": 11.4, "wire_atoms_in_a_full_layer": 9, "wire_atoms_added_at_the_interface": -6, "wires_outer_layers": [{"atoms": 3, "spacing_from_the_partners_first_layer_A": 0.36}, {"atoms": 9, "spacing_from_the_partners_first_layer_A": 2.23}], "pairs_across_the_interface": {"Si-O": {"shortest_A": 1.65, "within_2.12_A": {"pairs_per_nm2": 6.8, "mean_A": 1.7}}, "Si-Si": {"shortest_A": 2.88}, "Ti-O": {"shortest_A": 1.94, "within_2.71_A": {"pairs_per_nm2": 11.9, "mean_A": 2.22}}, "Ti-Si": {"shortest_A": 2.91, "within_3.25_A": {"pairs_per_nm2": 3.4, "mean_A": 3.07}}}, "work_of_separation_J_m2": 6.42, "parted_face": "The faces keep the interface's own arrangement or number of atoms, so they aren't both perfect.", "work_of_adhesion_against_a_perfect_face_J_m2": 6.09, "work_of_parting_one_layer_within_the_wire_J_m2": 3.26, "bonds_that_the_partners_bare_face_formed_A": {"O-O": [1.61, 1.61, 1.61]}, "found_by": "learned potentials' searches over translations and the number of the wire's formula units, with the lowest forms relaxed in r²SCAN. The orientation and termination were chosen, and the interface was kept sharp."}, "in_the_perfect_crystal": [{"form": "in place of Ti", "r²SCAN": {"site_without_the_guest": {"neighbours": "10 Si at a mean 2.67 Å and 4 Ti at a mean 3.19 Å", "Voronoi_volume_A3": 14.0}, "guest_to_neighbours_A": {"Si": [2.53, 2.53, 2.53, 2.53, 2.77, 2.77, 2.77, 2.77, 2.79, 2.8], "Ti": [3.2, 3.2, 3.21, 3.21]}, "guest_Voronoi_volume_A3": 14.1, "largest_move_of_the_host_A": 0.05, "guest_Bader_charge_e": -0.68}}], "at_the_interface": [{"form": "in place of Ti, 1.3 Å from the plane", "such_places_per_nm2": 1.7, "r²SCAN": {"site_without_the_guest": {"neighbours": "1 O at a mean 2.18 Å and 9 Si at a mean 2.68 Å", "Voronoi_volume_A3": 14.0}, "guest_off_that_site_A": 0.36, "guest_to_neighbours_A": {"Si": [2.38, 2.4, 2.56, 2.57, 2.59, 2.71, 2.81, 2.85, 2.89], "O": [2.58], "Ti": [3.05, 3.06]}, "guest_Voronoi_volume_A3": 13.6, "largest_move_of_the_host_A": 0.18, "guest_Bader_charge_e": -0.76, "segregation_energy_eV": -0.43}}, {"form": "in place of Ti, 1.4 Å from the plane (the roomiest site)", "such_places_per_nm2": 1.7, "r²SCAN": {"site_without_the_guest": {"neighbours": "1 O at a mean 2.34 Å, 9 Si at a mean 2.74 Å and 3 Ti at a mean 3.15 Å", "Voronoi_volume_A3": 14.7}, "guest_off_that_site_A": 0.38, "guest_to_neighbours_A": {"Si": [2.34, 2.36, 2.59, 2.62, 2.65, 2.68, 2.73, 2.89], "Ti": [2.98, 3.06, 3.39], "O": [3.02]}, "guest_Voronoi_volume_A3": 14.5, "largest_move_of_the_host_A": 0.39, "guest_Bader_charge_e": -0.91, "segregation_energy_eV": -0.12}}, {"form": "in place of Ti, 3.5 Å from the plane", "such_places_per_nm2": 1.7, "r²SCAN": {"site_without_the_guest": {"neighbours": "10 Si at a mean 2.67 Å and 4 Ti at a mean 3.23 Å", "Voronoi_volume_A3": 14.1}, "guest_to_neighbours_A": {"Si": [2.46, 2.47, 2.51, 2.52, 2.7, 2.74, 2.75, 2.76, 2.78, 2.81], "Ti": [3.14, 3.15, 3.31, 3.37]}, "guest_Voronoi_volume_A3": 13.7, "largest_move_of_the_host_A": 0.21, "guest_Bader_charge_e": -0.76, "segregation_energy_eV": -0.11}}, {"form": "in place of Ti, 3.5 Å from the plane", "such_places_per_nm2": 1.7, "r²SCAN": {"site_without_the_guest": {"neighbours": "10 Si at a mean 2.67 Å and 4 Ti at a mean 3.22 Å", "Voronoi_volume_A3": 14.1}, "guest_to_neighbours_A": {"Si": [2.46, 2.49, 2.52, 2.55, 2.71, 2.72, 2.73, 2.74, 2.83, 2.84], "Ti": [3.12, 3.17, 3.33, 3.35]}, "guest_Voronoi_volume_A3": 13.9, "largest_move_of_the_host_A": 0.11, "guest_Bader_charge_e": -0.72, "segregation_energy_eV": 0.0}}, {"form": "in place of Ti, 3.5 Å from the plane", "such_places_per_nm2": 1.7, "r²SCAN": {"site_without_the_guest": {"neighbours": "10 Si at a mean 2.67 Å and 4 Ti at a mean 3.21 Å", "Voronoi_volume_A3": 14.1}, "guest_to_neighbours_A": {"Si": [2.45, 2.48, 2.48, 2.65, 2.68, 2.7, 2.77, 2.79, 2.8, 2.8], "Ti": [3.11, 3.19, 3.29, 3.39]}, "guest_Voronoi_volume_A3": 13.9, "largest_move_of_the_host_A": 0.14, "guest_Bader_charge_e": -0.74, "segregation_energy_eV": 0.03}}, {"form": "in place of Ti, 1.2 Å from the plane", "such_places_per_nm2": 1.7, "r²SCAN": {"site_without_the_guest": {"neighbours": "1 O at a mean 2.04 Å and 8 Si at a mean 2.75 Å", "Voronoi_volume_A3": 14.4}, "guest_off_that_site_A": 0.34, "guest_to_neighbours_A": {"Si": [2.41, 2.42, 2.62, 2.64, 2.67, 2.75, 2.75, 2.97], "O": [2.43], "Ti": [3.05, 3.16, 3.17]}, "guest_Voronoi_volume_A3": 14.0, "largest_move_of_the_host_A": 0.15, "guest_Bader_charge_e": -0.58, "segregation_energy_eV": 0.56}}, {"form": "in place of Ti, 0.6 Å from the plane, towards the SiO2 (the tightest site)", "such_places_per_nm2": 1.7, "r²SCAN": {"site_without_the_guest": {"neighbours": "2 O at a mean 1.97 Å and 4 Si at a mean 2.66 Å", "Voronoi_volume_A3": 11.9}, "guest_off_that_site_A": 0.37, "guest_to_neighbours_A": {"O": [2.21, 2.42, 2.57], "Si": [2.31, 2.31, 2.42], "Ti": [2.75, 2.77]}, "guest_Voronoi_volume_A3": 12.8, "largest_move_of_the_host_A": 0.56, "guest_Bader_charge_e": -0.62, "segregation_energy_eV": 1.77}}], "lowest_form": {"segregation_energy_eV": {"r²SCAN": -0.43, "PBEsol": -0.27, "RPBE": -0.37}, "agreement": "The methods agree on the sign. In r²SCAN, PBEsol and RPBE the interface binds the guest. They span 0.16 eV, or 37% of the largest."}, "cohesion": {"method": "The cell is parted between its two materials by 13 Å of vacuum, with a dipole correction, and relaxed. The change in the work of separation is the guest's energy on the faces less that in its lowest form at the interface (Rice and Wang's measure), so a positive one strengthens it and a negative one embrittles it. This is ideal brittle parting, with no plasticity, and it matters only as far as the guest gathers there. r²SCAN relaxed 3 of the potential's forms on the faces. The two materials stay joined at the cell's second interface.", "lab_check": "This sort missed its lab check, of the sign of a guest's effect on adhesion. With the guest in the lowest form that counted on either face, r²SCAN (in some cases r²SCAN+rVV10) had the right sign in 12 of 13 cases where it lowers a measured adhesion, and in 6 of 11 where it raises one (3 of 11 before we found values on oxides' faces unsound, and stopped counting them). With the guest kept on the wire's face those were 9 of 13 and 9 of 11. Most of the measurements are loose, and a bare face can be far more reactive than a real one.", "doubts": ["The bare oxygen-rich face is far more reactive than a real one, and the lowest way of pairing its oxygens wasn't searched for.", "Some of these results are doubtful; see the notes after them."], "with_the_guest_on_the_face_of_the_wire": {"form": "in place of Ti, 2.2 Å beneath the outermost plane of the face of TiSi2", "r²SCAN": {"site_without_the_guest": {"neighbours": "9 Si at a mean 2.69 Å and 3 Ti at a mean 2.96 Å", "Voronoi_volume_A3": 15.5}, "guest_to_neighbours_A": {"Si": [2.4, 2.43, 2.55, 2.57, 2.63, 2.64, 2.74, 2.81], "Ti": [2.62, 3.02, 3.19]}, "guest_Voronoi_volume_A3": 14.3, "largest_move_of_the_host_A": 0.26, "guest_Bader_charge_e": -0.9, "change_in_work_function_eV": -0.03, "segregation_energy_eV": -0.77}, "change_in_work_of_separation_eV_per_guest": {"r²SCAN": -0.34, "PBEsol": -0.42, "RPBE": -0.35}, "at_this_coverage": {"r²SCAN": {"J_m2": -0.09, "percent_of_the_clean_work": -1.4}}, "agreement": "The methods agree on the sign. In r²SCAN, PBEsol and RPBE it lowers the work of this parting, which may not be the easiest. They span 0.08 eV, or 19% of the largest."}, "with_the_guest_on_the_face_of_the_other_material": "No value is given. That parting may be the easier one.", "notes_on_the_results": {"doubts": ["In r²SCAN, on the faces, the cell without the guest is magnetic, which may be an artefact.", "The clean TiSi2 parts more easily within itself, so this isn't where the joint would break, and its own atoms may also gain by staying on the other face.", "So its faces are metastable, and the value of a guest that disturbs them is unsure by up to about 1.6 eV."]}}, "structure": {"about": "The lowest form at the interface, relaxed in r²SCAN, in Å, from the guest outwards. The interface is normal to z.", "cell": [[7.115, 4.132, 0.0], [-7.158, 4.132, 0.0], [-1.769, 0.437, 24.259]], "atoms": "Ru 0.00 0.00 0.00; Si 1.31 -0.66 -1.87; Si -1.29 0.69 -1.90; Si -2.24 -1.19 0.31; Si -0.07 2.56 0.20; O 0.26 -0.31 2.55; Si 2.27 1.20 0.35; Si -2.34 1.34 0.25; Si 2.45 -1.34 0.29; Si -0.02 -2.84 0.27; Si 1.02 -1.71 2.09; Ti -1.20 -2.08 -1.87; Ti 1.25 2.07 -1.89; Si 0.26 0.76 3.82; O -0.08 2.22 3.31; Si -3.52 -0.68 -1.82; Si 3.55 0.66 -1.80; Si 1.18 -3.44 -1.87; Si 1.15 0.68 -4.00; Si -1.14 -0.68 -4.00; Ti -0.06 3.82 2.25; O 1.90 -2.14 3.43; Ti 3.57 -2.06 -1.86; Si -3.71 -1.74 2.00; Ti 1.19 -2.07 -4.00; Ti -1.19 2.07 -4.01; O 1.73 0.74 4.47; Ti -4.85 -0.07 0.25; Ti 4.85 -0.03 0.42; O -0.70 0.13 4.97; O -3.02 -2.11 3.46; O -4.72 -0.39 2.56; Si -3.61 0.66 -3.98; Si 3.61 -0.66 -3.99; Si 1.21 3.47 -4.00; O -3.11 0.76 4.42; O -0.71 -3.33 4.43; O 5.12 -0.11 2.44; Ti 3.56 2.06 -3.97; Si -2.15 0.24 5.63; Si -4.60 0.60 3.91; Si 4.87 0.65 3.86; Si 2.62 0.16 5.67; Si 0.03 1.39 -6.13; Si 5.97 -0.70 -1.85; Si -0.03 -1.38 -6.15; O 4.07 -0.13 5.02; Ti -2.38 0.01 -6.11; Ti 2.38 0.01 -6.12; O 2.05 -1.21 6.28; O -2.65 -1.17 6.22; O -0.42 2.97 6.26; Si 2.34 2.75 -6.13; Si 2.44 -2.75 -6.11; Si 5.91 0.66 -3.99; O -2.21 1.26 6.89; O 0.18 -2.85 6.90; O -5.50 -0.04 5.08; O 2.68 1.22 6.89; Si 1.14 -1.72 7.52; Si 4.72 -1.38 -6.14; Si 4.79 1.39 -6.12; Si -1.28 2.42 7.51; O 0.21 -0.55 8.11; Ti -0.01 0.01 -8.32; Si -3.54 -1.71 7.47; Si -0.02 2.72 -8.23; Si -2.38 -1.41 -8.23; Si 2.38 -1.42 -8.23; Si 0.00 -2.72 -8.26; Si 2.36 1.41 -8.26; Si -2.40 1.41 -8.26; O -0.28 1.91 8.67; Si -6.98 0.22 5.69; O 2.10 -2.26 8.69; O -4.51 -0.58 8.08; O -2.57 -2.21 8.67; Si 0.27 0.54 9.31; Ti 7.14 0.01 -6.12; O 4.93 -0.57 8.14; Ti 4.75 0.01 -8.31; Ti -4.77 0.01 -8.31; O 1.78 0.70 9.85; O -2.98 0.69 9.84; Si -4.49 0.49 9.30; Si 1.40 -0.71 -10.26; O -0.57 -3.46 9.84; Si -1.25 0.82 -10.45; O -0.61 0.08 10.58; Si 5.03 0.53 9.32; Si -3.36 -0.70 -10.26; Ti 1.20 2.00 -10.67; Ti -1.16 -2.13 -10.67; Si 1.16 -3.31 -10.46; Si 3.51 0.82 -10.45; Si -2.12 0.19 11.12; O 4.16 0.10 10.59; Si 2.64 0.20 11.13; Ti 3.60 -2.12 -10.67; O -5.36 0.01 10.56; Si 6.16 -0.70 -10.26; O -0.47 0.90 -11.96; O 2.18 -1.17 11.81; O -2.57 -1.18 11.81; O -0.22 2.94 11.81; O 1.96 -3.25 -11.97; O 4.30 0.91 -11.95; Si -6.86 0.17 11.11"}, "run_times": ["relaxations with the learned potential PET-MAD, which propose the guest's sites, 3 runs (96 to 108 atoms): 68 to 386 s each on 16 vCPUs (AMD EPYC).", "r²SCAN relaxation, 19 runs (96 to 108 atoms): 93 to 2,606 s each on 8 vCPUs (AMD EPYC, AMD EPYC 9755, Intel Xeon).", "r²SCAN single point, with a search for lower electronic states, in the DFT code, 8 runs (96 to 108 atoms): 337 to 735 s each on 8 vCPUs (AMD EPYC).", "PBEsol stresses of the perfect crystal, for its lattice, in the DFT code (6 atoms): 76 s on 16 vCPUs (AMD EPYC).", "PBEsol single point, with a search for lower electronic states, in the DFT code, 4 runs (96 to 108 atoms): 206 to 313 s each on 8 vCPUs (AMD EPYC, Intel Xeon).", "RPBE stresses of the perfect crystal, for its lattice, in the DFT code (6 atoms): 59 s on 16 vCPUs (AMD EPYC).", "RPBE single point, with a search for lower electronic states, in the DFT code, 4 runs (96 to 108 atoms): 172 to 316 s each on 8 vCPUs (AMD EPYC).", "r²SCAN single point, with a search for lower electronic states, in the DFT code, in which at least one calculation stopped for want of memory, 2 runs (108 atoms): 615 to 789 s each on 8 vCPUs (AMD EPYC).", "r²SCAN single point, with a search for lower electronic states, in the DFT code, 2 runs (108 atoms): 956 to 1,493 s each on 16 vCPUs (AMD EPYC 9755, Intel Xeon).", "r²SCAN single point, with a search for lower electronic states, in the DFT code (108 atoms): 41 s on one H200.", "r²SCAN single point, with a search for lower electronic states, in the DFT code, 2 runs (108 atoms): 34 to 43 s each on one H100.", "PBEsol single point, with a search for lower electronic states, in the DFT code, 2 runs (108 atoms): 31 to 43 s each on one H100.", "PBEsol single point, with a search for lower electronic states, in the DFT code (108 atoms): 22 s on one H200.", "RPBE single point, with a search for lower electronic states, in the DFT code, 2 runs (108 atoms): 25 to 30 s each on one H100.", "RPBE single point, with a search for lower electronic states, in the DFT code (108 atoms): 28 s on one H200."]}